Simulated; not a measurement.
{"formula": "URuSb2", "space_group": "P4/nmm", "property": "altermagnetism and spin splitting", "method": {"name": "r²SCAN", "program": "dft", "known_error": "Its classing of a given order agreed with a second analysis for all 137 antiferromagnets in our tests, so it is as sure as the calculated order and structure."}, "notes": ["The values leave out spin–orbit coupling.", "The remaining notes are on the crystal's structure and ground state.", "A partly filled 5f shell has several states in r²SCAN, and a calculation can end in one that is up to 0.1 eV per atom above the lowest, with another gap and another ranking of the magnetic orders. In our tests, r²SCAN's volumes for metals with moments on uranium ran from 4% too small to 7% too large.", "The moments on uranium are the spins alone, without the orbital moment, which opposes the spin and is usually as large or larger. The real moments on uranium, and their order, may be quite different, and in many such metals they vanish.", "DFT can miss strong correlation in the 5f bands of uranium, so the real states at the Fermi level may be quite different.", "r²SCAN can give a metal moments that are too large, or that the real one lacks, and can choose the wrong order."], "values": {"is_altermagnet": false, "largest_spin_moment_within_a_sphere_μB": 2.3}, "structure": {"origin_choice": 2, "cell": {"a": 4.405, "c": 9.441}, "sites": [["U", "2c", 0.25, 0.25, 0.2367], ["Ru", "2a", 0.75, 0.25, 0], ["Sb", "2b", 0.75, 0.25, 0.5], ["Sb", "2c", 0.25, 0.25, 0.8416]], "relaxed_in": "r²SCAN", "starting_structure": "a calculated one from the Materials Project"}, "ground_state": {"method": "r²SCAN", "program": "dft", "energy_above_hull_meV_per_atom": 0, "magnetic_order": "antiferromagnetic"}, "notes_on_the_results": {"notes": ["In the calculated order, spins are parallel out to 4.41 Å, and opposed in all of the U–U pairs at 5.45 Å and in all at 5.87 Å. The real crystal's pattern can be another.", "It isn't an altermagnet, since an inversion takes one spin's atoms to the other's, which makes the two spins' bands the same at every k-point. None of the orders that were searched is one."]}}